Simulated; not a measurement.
{"formula": "YSc2InO", "space_group": "P4/mmm", "property": "plasma frequency and Fermi velocity", "method": {"name": "r²SCAN", "program": "The DFT code and BoltzTraP2 26.3.1", "known_error": "In our tests on 28 metals, its plasma frequencies missed the measured ones by 13% in the median and were mostly too high, most of all in the magnets Fe and FeSn, at 1.7 and 2.6 times the measured."}, "notes": ["BoltzTraP2 interpolated the bands from 210 irreducible k-points. The sums over the Fermi surface are at 300 K, without spin–orbit coupling. The plasma frequency is Drude's, unscreened. All electrons are taken to have one mean free path λ, which isn't calculated. Correlations that make electrons heavier are left out."], "values": {"plasma_frequency_eV": 3.61, "rms_fermi_velocity_1e5_m_per_s": 3.65, "resistivity_times_mean_free_path_1e-16_ohm_m2": 13.9, "lowest_plasma_frequency_eV": 3.57, "highest_plasma_frequency_eV": 3.7, "resistivity_times_mean_free_path_along_best_axis_1e-16_ohm_m2": 13.9, "resistivity_times_mean_free_path_along_worst_axis_1e-16_ohm_m2": 13.9}, "structure": {"cell": {"a": 4.484, "c": 4.714}, "sites": [["Y", "1a", 0, 0, 0], ["Sc", "2e", 0, 0.5, 0.5], ["In", "1c", 0.5, 0.5, 0], ["O", "1b", 0, 0, 0.5]], "relaxed_in": "r²SCAN", "starting_structure": "a calculated one from the Alexandria database"}, "ground_state": {"method": "r²SCAN", "program": "dft", "energy_above_hull_meV_per_atom": 35, "magnetic_order": "none"}, "notes_on_the_results": {"notes": ["The plasma frequency is 3.57 eV in the ab plane and 3.70 along c, with a root mean square of 3.61. On their own k-mesh, these sums have 0.71 states per eV and atom at the Fermi level."]}, "run_times": {"this_property": ["r²SCAN single point with band energies, 3 runs (5 atoms, 432 k-points): from 10 s (bands at 90 k-points) to 14 s (bands at 320 k-points) on 4 vCPUs (AMD EPYC), summing to 37 s.", "BoltzTraP2, band interpolation and Boltzmann transport, 2 runs (5 atoms, 3 bands): 3 s (90 irreducible k-points) and 3 s (210 irreducible k-points) on 4 vCPUs (Intel Xeon).", "Together these used 2.9 vCPU-minutes."]}}